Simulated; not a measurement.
{"formula": "HgVSbCl6", "space_group": "P312", "property": "relaxed structure and formation energy", "method": {"name": "r²SCAN+U+rVV10 (U = 1 eV on V)", "program": "our DFT code", "known_error": "On oxides and halides with a U in our tests, it missed measured formation enthalpies by 0.03 eV per atom and volumes by 2% on average. Its competing phases and elements may have used any of our builds. Put on one zero, their energies agreed within 0.13 meV per atom in nine of ten, but about one magnetic run in fifty ended in another state."}, "notes": ["A learned potential took the relaxation's first steps, and DFT finished it. No distortion of lower symmetry was looked for, except any that an order of spins or orbitals brings, so the crystal may be unstable against one.", "The values with spin–orbit coupling rest on a further run, with no atom moved and the spins started along c. All the others leave it out. In our tests on six compounds, our DFT code and VASP differed by 0.01 eV per atom on average in the coupling's effect on the formation energy.", "The hull is built from a list of measured and predicted phases of these elements, in the same method. Most of those were relaxed by a learned potential and then loosely by DFT, which in a few left the potential's cell as it was.", "The energies of the metals with a U, and of O₂, F₂ and Cl₂, each have a shift that is fitted to measured formation enthalpies.", "Our list of phases has no other structure of this formula, so none was compared.", "In our tests on five chlorides and bromides, the gap in r²SCAN with a U was up to 1.5 eV too narrow.", "r²SCAN+U+rVV10 can choose the wrong magnetic order, or give one to a crystal that really has none."], "caution": "Some of these results are doubtful; see the notes after them.", "structure": {"cell": {"a": 6.466, "c": 8.277}, "sites": [["Hg", "1a", 0, 0, 0], ["V", "1d", "1/3", "2/3", 0.5], ["Sb", "1f", "2/3", "1/3", 0.5], ["Cl", "6l", 0.0295, 0.3678, 0.6696]], "relaxed_in": "r²SCAN+U+rVV10 (U = 1 eV on V)", "before_relaxation": {"source": "a calculated one from the Alexandria database", "space_group": "P312", "cell": {"a": 6.589, "c": 9.239}, "sites": [["Hg", "1a", 0, 0, 0], ["V", "1d", "1/3", "2/3", 0.5], ["Sb", "1f", "2/3", "1/3", 0.5], ["Cl", "6l", 0.0298, 0.3776, 0.6509]]}}, "values": {"formation_energy_eV_per_atom": -0.993, "energy_above_hull_meV_per_atom": 150, "band_gap_eV": 0.62, "gap_is_direct": false, "least_direct_gap_eV": 0.66, "density_g_per_cm3": 3.25, "volume_Å3_per_atom": 33.3, "magnetic_order": "ferromagnetic", "kind_of_order_is_decided_in_this_method": false, "net_moment_μB_per_formula_unit": 2.0, "formation_energy_with_spin_orbit_eV_per_atom": -0.978, "band_gap_with_spin_orbit_eV": 0.62, "dimensions_of_bonding": 3, "is_polar": false, "nearest_neighbours_Å": {"V–Cl": 2.4, "Sb–Cl": 2.65, "Hg–Cl": 3.57}, "neighbours": {"Hg": "6 Cl at 3.57 Å", "V": "6 Cl at 2.40 Å [VCl₆ octahedron]", "Sb": "6 Cl at 2.65 Å [SbCl₆ octahedron, angles 80 to 94°]", "Cl": "1 V at 2.40 Å, 1 Sb at 2.65 Å (V–Cl–Sb 95°) and 1 Hg at 3.57 Å"}, "shortest_distances_of_other_pairs_Å": {"V–Sb": 3.73}, "lowest_mixture_of_other_formulas": [{"formula": "SbCl3", "space_group": "Pnma", "share_of_atoms": 0.444, "formation_energy_eV_per_atom": -1.015, "structure_is_from": "the Materials Project"}, {"formula": "VCl2", "space_group": "P-3m1", "share_of_atoms": 0.333, "formation_energy_eV_per_atom": -1.623, "structure_is_from": "the Materials Project"}, {"formula": "HgCl", "space_group": "I4/mmm", "share_of_atoms": 0.222, "formation_energy_eV_per_atom": -0.682, "structure_is_from": "the Materials Project"}], "energy_above_that_mixture_meV_per_atom": 150}, "notes_on_the_results": {"notes": ["Another state ties with parallel spins, which are shown by convention.", "Through its 6 Cl, Hg shares corners with 6 V and 6 Sb. Through its 6 Cl, V shares edges with 3 Sb, and corners with 6 Hg. Through its 6 Cl, Sb shares edges with 3 V, and corners with 6 Hg.", "The crystal's strongest bonds, judged by their lengths, formed layers before its relaxation, and now form a three-dimensional network. A bond that joins them, Hg–Cl, has shortened from 4.02 to 3.57 Å.", "The formation energy is relative to solid Hg, V's fitted energy, rhombohedral Sb and Cl₂'s fitted energy.", "The magnetic order is undecided, since the lowest states are too close to rank with confidence.", "Occupations of the d shells' natural orbitals, out of 1 for each spin, with U = 1 eV on V: V, majority 0.99 × 2, 0.28 × 2, 0.20 and minority 0.22 × 2, 0.09, 0.07 × 2.", "The electrons with a U may settle in several states, and this is the lowest that a search found in this cell.", "The band gap is indirect, from M to a point near k = (0.67, −0.33, 0.13). Both edges of the gap belong to the majority spin. The least direct gap within one spin lies at M. Here k is in the reciprocal axes of the conventional cell."]}, "run_times": {"relaxation_and_ground_state": ["The learned potential PET-OMat, first guess at the structure, which DFT may not use (9 atoms): 9 s on 4 vCPUs (AMD EPYC).", "Our DFT code, r²SCAN+U+rVV10 single point, 12 runs (9 atoms): from 13 s (81 k-points, light settings) to 44 s (24 k-points, spin-polarised) on 4 vCPUs (Intel Xeon), summing to 5.9 min.", "Our DFT code, r²SCAN+U+rVV10 single point, 9 runs (spin-polarised): from 12 s (18 atoms, 50 k-points, light settings) to 76 s (36 atoms, 36 k-points, light settings) on 16 vCPUs (Intel Xeon), summing to 3.9 min.", "Our DFT code, r²SCAN+U+rVV10 search for the lowest filling of the orbitals, 2 runs (9 atoms, 12 k-points, spin-polarised, light settings): 22 s to 3.5 min each on 4 vCPUs (Intel Xeon).", "Our DFT code, r²SCAN+U+rVV10 relaxation, 4 runs (spin-polarised): from 11 s (9 atoms, 150 k-points, 2 steps) to 48 s (9 atoms, 75 k-points, 8 steps) on 16 vCPUs, summing to 1.7 min.", "Our DFT code, r²SCAN+U+rVV10 single point with band energies, 2 runs (9 atoms, 150 k-points, spin-polarised): 18 s (bands at 71 k-points) and 20 s (bands at 24 k-points) on 16 vCPUs (Intel Xeon).", "Our DFT code, r²SCAN+U+rVV10 single point with band energies (9 atoms, 48 k-points, bands at 13 k-points, spin-polarised): 24 s on 4 vCPUs (Intel Xeon).", "Our DFT code, r²SCAN+U+rVV10+SOC single point with band energies (9 atoms, 48 k-points, bands at 13 k-points): 21 s on 16 vCPUs (Intel Xeon).", "Together these used 2.4 vCPU-hours."]}}